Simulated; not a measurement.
{"formula": "FrRbCu2Po2", "space_group": "Cm", "property": "orbital make-up of the electronic states", "method": {"name": "r²SCAN+rVV10, with Löwdin's projections of the states", "program": "our DFT code", "known_error": "In our tests on 61 crystals, our DFT code and VASP agreed within 0.05 eV on a centre and 1 point on a share nine times in ten, but another choice of orbitals often changes a share by 10 to 60% of itself, and typically moves a centre by 0.1 eV, or by 0.3 for an early metal's d and 0.7 for a metal's p."}, "notes": ["Our DFT code projects the states on free atoms' orbitals, made orthogonal by Löwdin's method, and our own script averages over energy, so counts and shares are approximate.", "A shell's centre is the mean energy of the middle 80% of its filled states, over all its element's atoms, and its marks are the means around their 10% and 90% points. Its count includes its share of the bonds, so a formally empty shell has one too.", "Energies are from the valence-band top, and states are counted down to −12 eV, or −17 for Rb 4p and Po 6p. A shell may have gaps between its marks, so its centre is a mean and needn't be a level. Weight in a distant band can pull a mark far out, and the centre too.", "The shares of the highest filled and the lowest empty state are means over any states that are degenerate with them. Those within 0.3 eV can differ, since a flatter band nearby can outweigh that state.", "These states are calculated without spin–orbit coupling, which would split Po 6p and Rb 4p, and could mix or swap the make-up of the band edges.", "The remaining notes are on the crystal's structure and ground state.", "Nearly all the compounds of Fr and Po from which the hull is built are copies of like elements' compounds, so a missing competing phase is likelier than usual.", "Without spin–orbit coupling, the gap in r²SCAN+rVV10 of a compound of Pb, Bi or Po can be far wider than the real one, as it is in PbTe and Bi₂Te₃."], "caution": "Some of these results are doubtful; see the notes after them.", "structure": {"cell": {"a": 14.618, "b": 4.437, "c": 6.791, "beta": 103.33}, "sites": [["Fr", "2a", 0, 0, 0], ["Rb", "2a", 0.2037, 0, 0.587], ["Cu", "2a", 0.3198, 0, 0.2165], ["Cu", "2a", 0.8797, 0, 0.3688], ["Po", "2a", 0.4751, 0, 0.5164], ["Po", "2a", 0.7269, 0, 0.063]], "relaxed_in": "r²SCAN+rVV10", "starting_structure": "a guess, made by putting other elements into another crystal's structure, with its cell estimated from like compounds, by learned potentials and a fit to DFT's volumes"}, "values": {"filled_shells": {"Rb 4p": {"electrons_per_atom": 6.0, "centre_eV": -12.95, "lower_mark_eV": -13.1, "upper_mark_eV": -12.9}, "Cu 3d": {"electrons_per_atom": 9.8, "centre_eV": -2.92, "lower_mark_eV": -3.9, "upper_mark_eV": -1.9}, "Po 6p": {"electrons_per_atom": 5.0, "centre_eV": -2.99, "lower_mark_eV": -5.1, "upper_mark_eV": -1.3}}, "shares_within_0.3_eV_of_the_valence_band_top_percent": {"Po 6p": 64, "Cu 3d": 32, "the rest": 4}, "shares_within_0.3_eV_of_the_conduction_band_bottom_percent": {"Po 6p": 15, "Cu 3d": 5, "the rest": 80}, "shares_of_the_highest_filled_state_percent": {"Po 6p": 68, "Cu 3d": 31, "the rest": 1}, "shares_of_the_lowest_empty_state_percent": {"Po 6p": 8, "Cu 3d": 5, "the rest": 87}}, "ground_state": {"method": "r²SCAN+rVV10", "program": "our DFT code", "energy_above_hull_meV_per_atom": 86, "magnetic_order": "none"}, "notes_on_the_results": {"notes": ["The highest energy at which Rb 4p holds most of the states is −12.82 eV, and the next band begins 3.35 eV above that.", "The rest of the states lies in shells that aren't named, such as most elements' outer s, or in no orbital, as between the atoms. At the conduction-band bottom it is so large that the named shells are a poor description. Most metals' empty p shells aren't projected on, so their neighbours' counts and shares take in part of that weight."]}, "run_times": {"this_property": ["Our DFT code, r²SCAN+rVV10 single point with density of states (6 atoms, 486 k-points, 1,521-point k-mesh for the density of states): 2.2 min on 16 vCPUs (Intel Xeon)."]}}